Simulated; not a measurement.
{"material": "amorphous In₀.₈Si₀.₂O₁.₆ on GaN", "family": "amorphous insulators on GaN and silicon carbide", "design": {"channel": "GaN", "host": "In", "guest": "Si", "share": 0.2, "nitrogen": 0}, "what": "one periodic stack of amorphous In₀.₈Si₀.₂O₁.₆ and GaN(0001), with two interfaces", "formula": "Ga120In36H18N120O81Si9", "method": "Quenched from the melt with the learned potential PET-MAD, and partly relaxed in r²SCAN with the channel's inner planes held. The barriers use this stack's line-up, HSE06 edges for the channel, and dielectric-dependent PBE0 edges for the vibrating glass. The channel is two mirrored halves, whose backs are capped with hydrogen and face each other across a gap.", "check_against_measurements": {"summary": "Barriers for holes were compared with 18 photoemission values from three groups, mostly of simple oxides on GaN. A change of insulator within one group's values was 0.63 eV off, against 1.03 eV for predicting no change, but among the metal oxides alone it was hardly better than predicting no change. Barriers for electrons failed the same check (1.6 eV off, no better than no change), and oxynitrides, the interface's own dipole and the other properties are unchecked.", "properties": {"barrier for holes": {"bar": "missed, with an error in a change of 0.63 eV, where 0.5 was allowed and predicting no change gives 1.03", "least_change_taken_as_resolved": "0.65 eV"}}, "failed": {"barrier for electrons": "an error in a change of 1.63 eV, against a bar of 0.50 and 1.60 for predicting no change"}}, "known_limit": "Against 12 measured cases on GaN and SiC, ten of this method's conduction edges were within about 0.8 eV, as often high as low. MgO's was about 3 eV too low, and that of an oxide of Al and Ti 1.5 eV too high. So a change in the barrier for electrons between insulators was no better than predicting none.", "caveats": ["By our own rule, a cell is partly crystallised if its cations' strongest Bragg peak is over half a perfect crystal's. Glassy ones have 0.15 to 0.4 of it, and some lie between.", "The hybrid's gaps of these glasses can miss those of real films by about 2 eV either way. Silica's is 9.9 eV against a measured 8.9 (Afanas'ev and Stesmans, 2000), and MgO's barriers on GaN are 2.3 eV for holes and 0.1 for electrons, against a measured 1.2 and 2.8 (Supardan and colleagues, 2019)."], "quench_ps": 13.8, "partly_crystallised": false, "strongest_bragg_peak_of_the_cations": 0.209, "barriers_ev": {"electrons": -1.257, "holes": 1.601}, "r2scan_gap_at_one_k_point_ev": 1.53, "largest_force_left_ev_angstrom": 0.18, "structure_from_learned_potential": {"lattice_angstrom": [[9.567, 5.524, 0.0], [-9.567, 5.524, 0.0], [0.0, 0.0, 47.034]], "sites_fractional": [["Ga", 0.0025, 0.502, 0.5975], ["Ga", 0.1686, 0.8327, 0.5946], ["Ga", 0.9972, 0.0005, 0.5952], ["Ga", 0.1693, 0.3335, 0.5966], ["Ga", 0.3359, 0.6676, 0.5967], ["Ga", 0.3383, 0.1697, 0.5942], ["Ga", 0.5042, 0.5008, 0.5957], ["Ga", 0.667, 0.8324, 0.5974], ["Ga", 0.5021, 0.0008, 0.5981], ["Ga", 0.6726, 0.3358, 0.5981], ["Ga", 0.836, 0.6675, 0.5986], ["Ga", 0.8352, 0.1689, 0.5974], ["N", 0.168, 0.6655, 0.5827], ["N", 0.3368, 0.0004, 0.5824], ["N", 0.1677, 0.1667, 0.5824], ["N", 0.3366, 0.5004, 0.5828], ["N", 0.502, 0.8348, 0.5834], ["N", 0.5064, 0.3356, 0.5826], ["N", 0.6704, 0.6679, 0.5831], ["N", 0.8312, 0.001, 0.5827], ["N", 0.6681, 0.1676, 0.5837], ["N", 0.8371, 0.5022, 0.5835], ["N", 0.0002, 0.8334, 0.5829], ["N", 0.0023, 0.3356, 0.5833], ["Ga", 0.1666, 0.6658, 0.5414], ["Ga", 0.3344, 0.9999, 0.5413], ["Ga", 0.1666, 0.1668, 0.5412], ["Ga", 0.3337, 0.5001, 0.5416], ["Ga", 0.5005, 0.8338, 0.542], ["Ga", 0.5017, 0.3341, 0.5413], ["Ga", 0.6677, 0.6672, 0.5418], ["Ga", 0.8325, 0.0001, 0.5415], ["Ga", 0.6667, 0.1668, 0.5422], ["Ga", 0.8338, 0.5004, 0.5421], ["Ga", 0.9993, 0.8327, 0.5415], ["Ga", 0.0001, 0.3337, 0.5419], ["N", 0.0, 0.5, 0.5277], ["N", 0.1667, 0.8333, 0.5277], ["N", 0.0, 0.0, 0.5277], ["N", 0.1667, 0.3333, 0.5277], ["N", 0.3333, 0.6667, 0.5277], ["N", 0.3333, 0.1667, 0.5277], ["N", 0.5, 0.5, 0.5277], ["N", 0.6667, 0.8333, 0.5277], ["N", 0.5, 0.0, 0.5277], ["N", 0.6667, 0.3333, 0.5277], ["N", 0.8333, 0.6667, 0.5277], ["N", 0.8333, 0.1667, 0.5277], ["Ga", 0.0, 0.5, 0.4861], ["Ga", 0.1667, 0.8333, 0.4861], ["Ga", 0.0, 0.0, 0.4861], ["Ga", 0.1667, 0.3333, 0.4861], ["Ga", 0.3333, 0.6667, 0.4861], ["Ga", 0.3333, 0.1667, 0.4861], ["Ga", 0.5, 0.5, 0.4861], ["Ga", 0.6667, 0.8333, 0.4861], ["Ga", 0.5, 0.0, 0.4861], ["Ga", 0.6667, 0.3333, 0.4861], ["Ga", 0.8333, 0.6667, 0.4861], ["Ga", 0.8333, 0.1667, 0.4861], ["N", 0.1667, 0.6667, 0.4725], ["N", 0.3333, 1.0, 0.4725], ["N", 0.1667, 0.1667, 0.4725], ["N", 0.3333, 0.5, 0.4725], ["N", 0.5, 0.8333, 0.4725], ["N", 0.5, 0.3333, 0.4725], ["N", 0.6667, 0.6667, 0.4725], ["N", 0.8333, 1.0, 0.4725], ["N", 0.6667, 0.1667, 0.4725], ["N", 0.8333, 0.5, 0.4725], ["N", 0.0, 0.8333, 0.4725], ["N", 1.0, 0.3333, 0.4725], ["Ga", 0.1667, 0.6667, 0.4309], ["Ga", 0.3333, 1.0, 0.4309], ["Ga", 0.1667, 0.1667, 0.4309], ["Ga", 0.3333, 0.5, 0.4309], ["Ga", 0.5, 0.8333, 0.4309], ["Ga", 0.5, 0.3333, 0.4309], ["Ga", 0.6667, 0.6667, 0.4309], ["Ga", 0.8333, 1.0, 0.4309], ["Ga", 0.6667, 0.1667, 0.4309], ["Ga", 0.8333, 0.5, 0.4309], ["Ga", 0.0, 0.8333, 0.4309], ["Ga", 1.0, 0.3333, 0.4309], ["N", 0.0, 0.5, 0.4173], ["N", 0.1667, 0.8333, 0.4173], ["N", 0.0, 0.0, 0.4173], ["N", 0.1667, 0.3333, 0.4173], ["N", 0.3333, 0.6667, 0.4173], ["N", 0.3333, 0.1667, 0.4173], ["N", 0.5, 0.5, 0.4173], ["N", 0.6667, 0.8333, 0.4173], ["N", 0.5, 0.0, 0.4173], ["N", 0.6667, 0.3333, 0.4173], ["N", 0.8333, 0.6667, 0.4173], ["N", 0.8333, 0.1667, 0.4173], ["Ga", 0.0, 0.5, 0.3757], ["Ga", 0.1667, 0.8333, 0.3757], ["Ga", 0.0, 0.0, 0.3757], ["Ga", 0.1667, 0.3333, 0.3757], ["Ga", 0.3333, 0.6667, 0.3757], ["Ga", 0.3333, 0.1667, 0.3757], ["Ga", 0.5, 0.5, 0.3757], ["Ga", 0.6667, 0.8333, 0.3757], ["Ga", 0.5, 0.0, 0.3757], ["Ga", 0.6667, 0.3333, 0.3757], ["Ga", 0.8333, 0.6667, 0.3757], ["Ga", 0.8333, 0.1667, 0.3757], ["N", 0.1667, 0.6667, 0.362], ["N", 0.3333, 1.0, 0.362], ["N", 0.1667, 0.1667, 0.362], ["N", 0.3333, 0.5, 0.362], ["N", 0.5, 0.8333, 0.362], ["N", 0.5, 0.3333, 0.362], ["N", 0.6667, 0.6667, 0.362], ["N", 0.8333, 1.0, 0.362], ["N", 0.6667, 0.1667, 0.362], ["N", 0.8333, 0.5, 0.362], ["N", 0.0, 0.8333, 0.362], ["N", 1.0, 0.3333, 0.362], ["H", 0.3333, 1.0, 0.3404], ["H", 0.1667, 0.1667, 0.3404], ["H", 0.3333, 0.5, 0.3404], ["H", 0.5, 0.8333, 0.3404], ["H", 0.6667, 0.6667, 0.3404], ["H", 0.6667, 0.1667, 0.3404], ["H", 0.8333, 0.5, 0.3404], ["H", 0.0, 0.8333, 0.3404], ["H", 1.0, 0.3333, 0.3404], ["Ga", 0.0004, 0.4942, 0.9999], ["Ga", 0.1668, 0.8303, 0.0003], ["Ga", 0.9997, 0.9953, 0.9999], ["Ga", 0.1698, 0.3282, 0.999], ["Ga", 0.3326, 0.6627, 0.9986], ["Ga", 0.3368, 0.162, 0.0022], ["Ga", 0.5018, 0.4956, 0.9993], ["Ga", 0.6672, 0.8321, 0.0015], ["Ga", 0.4999, 0.9947, 0.997], ["Ga", 0.6688, 0.3319, 0.9988], ["Ga", 0.8344, 0.6658, 0.9999], ["Ga", 0.8363, 0.1631, 0.0006], ["N", 0.1664, 0.6623, 0.0135], ["N", 0.3361, 0.9942, 0.0139], ["N", 0.167, 0.1614, 0.0136], ["N", 0.3355, 0.4965, 0.0126], ["N", 0.4988, 0.8302, 0.0131], ["N", 0.5033, 0.332, 0.0143], ["N", 0.6651, 0.6641, 0.0136], ["N", 0.8341, 0.9972, 0.0149], ["N", 0.667, 0.1634, 0.0117], ["N", 0.8358, 0.4983, 0.0135], ["N", 0.9998, 0.8301, 0.0137], ["N", 0.0031, 0.329, 0.0135], ["Ga", 0.1668, 0.6661, 0.0547], ["Ga", 0.3341, 0.9988, 0.055], ["Ga", 0.1663, 0.166, 0.055], ["Ga", 0.3339, 0.4998, 0.0544], ["Ga", 0.4994, 0.8332, 0.0546], ["Ga", 0.5011, 0.3338, 0.0552], ["Ga", 0.6663, 0.6661, 0.055], ["Ga", 0.8337, 0.9998, 0.0556], ["Ga", 0.6661, 0.166, 0.0541], ["Ga", 0.8338, 0.4998, 0.0548], ["Ga", 0.9999, 0.8329, 0.055], ["Ga", 0.0007, 0.333, 0.0549], ["N", 0.0, 0.5, 0.0688], ["N", 0.1667, 0.8333, 0.0688], ["N", 0.0, 0.0, 0.0688], ["N", 0.1667, 0.3333, 0.0688], ["N", 0.3333, 0.6667, 0.0688], ["N", 0.3333, 0.1667, 0.0688], ["N", 0.5, 0.5, 0.0688], ["N", 0.6667, 0.8333, 0.0688], ["N", 0.5, 0.0, 0.0688], ["N", 0.6667, 0.3333, 0.0688], ["N", 0.8333, 0.6667, 0.0688], ["N", 0.8333, 0.1667, 0.0688], ["Ga", 0.0, 0.5, 0.1104], ["Ga", 0.1667, 0.8333, 0.1104], ["Ga", 0.0, 0.0, 0.1104], ["Ga", 0.1667, 0.3333, 0.1104], ["Ga", 0.3333, 0.6667, 0.1104], ["Ga", 0.3333, 0.1667, 0.1104], ["Ga", 0.5, 0.5, 0.1104], ["Ga", 0.6667, 0.8333, 0.1104], ["Ga", 0.5, 0.0, 0.1104], ["Ga", 0.6667, 0.3333, 0.1104], ["Ga", 0.8333, 0.6667, 0.1104], ["Ga", 0.8333, 0.1667, 0.1104], ["N", 0.1667, 0.6667, 0.124], ["N", 0.3333, 1.0, 0.124], ["N", 0.1667, 0.1667, 0.124], ["N", 0.3333, 0.5, 0.124], ["N", 0.5, 0.8333, 0.124], ["N", 0.5, 0.3333, 0.124], ["N", 0.6667, 0.6667, 0.124], ["N", 0.8333, 1.0, 0.124], ["N", 0.6667, 0.1667, 0.124], ["N", 0.8333, 0.5, 0.124], ["N", 0.0, 0.8333, 0.124], ["N", 1.0, 0.3333, 0.124], ["Ga", 0.1667, 0.6667, 0.1657], ["Ga", 0.3333, 1.0, 0.1657], ["Ga", 0.1667, 0.1667, 0.1657], ["Ga", 0.3333, 0.5, 0.1657], ["Ga", 0.5, 0.8333, 0.1657], ["Ga", 0.5, 0.3333, 0.1657], ["Ga", 0.6667, 0.6667, 0.1657], ["Ga", 0.8333, 1.0, 0.1657], ["Ga", 0.6667, 0.1667, 0.1657], ["Ga", 0.8333, 0.5, 0.1657], ["Ga", 0.0, 0.8333, 0.1657], ["Ga", 1.0, 0.3333, 0.1657], ["N", 0.0, 0.5, 0.1793], ["N", 0.1667, 0.8333, 0.1793], ["N", 0.0, 0.0, 0.1793], ["N", 0.1667, 0.3333, 0.1793], ["N", 0.3333, 0.6667, 0.1793], ["N", 0.3333, 0.1667, 0.1793], ["N", 0.5, 0.5, 0.1793], ["N", 0.6667, 0.8333, 0.1793], ["N", 0.5, 0.0, 0.1793], ["N", 0.6667, 0.3333, 0.1793], ["N", 0.8333, 0.6667, 0.1793], ["N", 0.8333, 0.1667, 0.1793], ["Ga", 0.0, 0.5, 0.2209], ["Ga", 0.1667, 0.8333, 0.2209], ["Ga", 0.0, 0.0, 0.2209], ["Ga", 0.1667, 0.3333, 0.2209], ["Ga", 0.3333, 0.6667, 0.2209], ["Ga", 0.3333, 0.1667, 0.2209], ["Ga", 0.5, 0.5, 0.2209], ["Ga", 0.6667, 0.8333, 0.2209], ["Ga", 0.5, 0.0, 0.2209], ["Ga", 0.6667, 0.3333, 0.2209], ["Ga", 0.8333, 0.6667, 0.2209], ["Ga", 0.8333, 0.1667, 0.2209], ["N", 0.1667, 0.6667, 0.2345], ["N", 0.3333, 1.0, 0.2345], ["N", 0.1667, 0.1667, 0.2345], ["N", 0.3333, 0.5, 0.2345], ["N", 0.5, 0.8333, 0.2345], ["N", 0.5, 0.3333, 0.2345], ["N", 0.6667, 0.6667, 0.2345], ["N", 0.8333, 1.0, 0.2345], ["N", 0.6667, 0.1667, 0.2345], ["N", 0.8333, 0.5, 0.2345], ["N", 0.0, 0.8333, 0.2345], ["N", 1.0, 0.3333, 0.2345], ["H", 0.3333, 1.0, 0.2562], ["H", 0.1667, 0.1667, 0.2562], ["H", 0.3333, 0.5, 0.2562], ["H", 0.5, 0.8333, 0.2562], ["H", 0.6667, 0.6667, 0.2562], ["H", 0.6667, 0.1667, 0.2562], ["H", 0.8333, 0.5, 0.2562], ["H", 0.0, 0.8333, 0.2562], ["H", 1.0, 0.3333, 0.2562], ["In", 0.5038, 0.31, 0.66], ["O", 0.9512, 0.2248, 0.7485], ["O", 0.1474, 0.8546, 0.7965], ["O", 0.7611, 0.9929, 0.7332], ["In", 0.0139, 0.3415, 0.6591], ["O", 0.7386, 0.8814, 0.8369], ["O", 0.7029, 0.2915, 0.8671], ["O", 0.5672, 0.7091, 0.9102], ["O", 0.7973, 0.6472, 0.9616], ["O", 0.3671, 0.4104, 0.9019], ["Si", 0.6757, 0.4989, 0.9492], ["In", 0.3436, 0.4994, 0.6578], ["O", 0.597, 0.1138, 0.8201], ["O", 0.2713, 0.4034, 0.8547], ["In", 0.4906, 0.8131, 0.934], ["O", 0.0196, 0.6134, 0.8255], ["In", 0.3113, 0.5949, 0.7183], ["O", 0.1739, 0.3389, 0.6357], ["In", 0.6705, 0.6625, 0.6614], ["O", 0.4922, 0.9816, 0.9573], ["O", 0.356, 0.3368, 0.6861], ["O", 0.5729, 0.9643, 0.8795], ["O", 0.2824, 0.1091, 0.9094], ["In", 0.8108, 0.1797, 0.7113], ["O", 0.9934, 0.0004, 0.6344], ["In", 0.3324, 0.2891, 0.9374], ["O", 0.6813, 0.3438, 0.6372], ["O", 0.3693, 0.8738, 0.6859], ["O", 0.1003, 0.1019, 0.8443], ["O", 0.9614, 0.9749, 0.9616], ["In", 0.3469, 0.0233, 0.7169], ["O", 0.1669, 0.842, 0.8535], ["In", 0.5317, 0.8967, 0.8384], ["O", 0.1851, 0.5193, 0.6828], ["Si", 0.897, 0.0574, 0.7549], ["In", 0.9271, 0.0728, 0.8219], ["O", 0.3403, 0.4569, 0.7932], ["O", 0.0244, 0.6762, 0.6887], ["O", 0.1716, 0.4807, 0.9], ["In", 0.7669, 0.1086, 0.8893], ["O", 0.2619, 0.3965, 0.7333], ["O", 0.8057, 0.8337, 0.6903], ["O", 0.8322, 0.9841, 0.7845], ["In", 0.3235, 0.989, 0.9369], ["O", 0.6723, 0.6571, 0.8028], ["O", 0.0041, 0.5073, 0.6379], ["In", 0.184, 0.0412, 0.772], ["O", 0.0115, 0.478, 0.961], ["O", 0.8594, 0.2872, 0.9117], ["O", 0.6581, 0.0201, 0.6835], ["In", 0.1674, 0.0052, 0.6494], ["O", 0.9163, 0.7838, 0.8282], ["In", 0.196, 0.7012, 0.6611], ["O", 0.1685, 0.5982, 0.7487], ["O", 0.6999, 0.5179, 0.9145], ["In", 0.4903, 0.6567, 0.7827], ["O", 0.8191, 0.9839, 0.9157], ["In", 0.3011, 0.8123, 0.7688], ["Si", 0.2137, 0.369, 0.8876], ["In", 0.7662, 0.7477, 0.9046], ["O", 0.6706, 0.6427, 0.86], ["O", 0.0388, 0.4063, 0.8022], ["O", 0.6832, 0.3645, 0.9602], ["O", 0.4923, 0.6439, 0.6897], ["In", 0.6342, 0.7891, 0.7196], ["O", 0.5874, 0.6078, 0.7464], ["In", 0.145, 0.6582, 0.9395], ["O", 0.6511, 0.4828, 0.6865], ["O", 0.1574, 0.0136, 0.6921], ["O", 0.348, 0.1647, 0.8019], ["O", 0.5195, 0.4747, 0.9592], ["In", 0.4793, 0.4018, 0.7263], ["O", 0.9613, 0.8326, 0.8934], ["In", 0.1469, 0.3777, 0.7707], ["O", 0.3295, 0.6607, 0.6354], ["Si", 0.9481, 0.4805, 0.8034], ["O", 0.106, 0.1779, 0.7896], ["O", 0.3277, 0.6628, 0.9597], ["O", 0.6769, 0.8267, 0.6363], ["Si", 0.5115, 0.0054, 0.6705], ["O", 0.3765, 0.7012, 0.8567], ["O", 0.8809, 0.3834, 0.6986], ["In", 0.4666, 0.5931, 0.874], ["O", 0.7905, 0.3679, 0.815], ["In", 0.5278, 0.1873, 0.7842], ["O", 0.3559, 0.1572, 0.964], ["O", 0.3103, 0.8108, 0.9132], ["In", 0.8388, 0.5062, 0.6645], ["O", 0.1736, 0.877, 0.7407], ["O", 0.0138, 0.0196, 0.741], ["O", 0.342, 0.1709, 0.6333], ["In", 0.9821, 0.5618, 0.7291], ["O", 0.8311, 0.6586, 0.6378], ["O", 0.0232, 0.6113, 0.9012], ["In", 0.9894, 0.8398, 0.7122], ["O", 0.1606, 0.8294, 0.9614], ["O", 0.8379, 0.1767, 0.845], ["In", 0.0288, 0.3267, 0.9357], ["In", 0.8267, 0.4438, 0.8966], ["O", 0.6028, 0.3642, 0.7582], ["O", 0.1821, 0.3181, 0.9598], ["In", 0.104, 0.0299, 0.8848], ["In", 0.1649, 0.2011, 0.7098], ["O", 0.17, 0.8348, 0.6338], ["Si", 0.7521, 0.7414, 0.8323], ["O", 0.9801, 0.1748, 0.6879], ["O", 0.6814, 0.8695, 0.9621], ["O", 0.0935, 0.2172, 0.8991], ["Si", 0.8349, 0.9944, 0.9501], ["O", 0.5043, 0.0, 0.6368], ["O", 0.8614, 0.1476, 0.9613], ["O", 0.4491, 0.0216, 0.756], ["O", 0.4378, 0.7998, 0.8], ["O", 0.4532, 0.7528, 0.7443], ["In", 0.2036, 0.6971, 0.8755], ["In", 0.7406, 0.5726, 0.7691], ["Si", 0.7319, 0.2385, 0.8374], ["O", 0.3182, 0.1832, 0.7365], ["O", 0.5071, 0.4959, 0.6355], ["O", 0.8629, 0.6615, 0.7338], ["O", 0.4994, 0.1385, 0.6848], ["In", 0.8296, 0.9983, 0.6591], ["In", 0.2677, 0.2788, 0.821], ["O", 0.8509, 0.174, 0.6364], ["Si", 0.0659, 0.7813, 0.8262], ["O", 0.91, 0.53, 0.7738]]}, "structure_after_r2scan": {"lattice_angstrom": [[9.567, 5.524, 0.0], [-9.567, 5.524, 0.0], [0.0, 0.0, 47.034]], "sites_fractional": [["Ga", 0.0007, 0.5033, 0.5968], ["Ga", 0.1668, 0.8343, 0.5948], ["Ga", 0.9953, 0.0011, 0.5953], ["Ga", 0.1669, 0.3343, 0.5971], ["Ga", 0.3338, 0.6685, 0.5968], ["Ga", 0.3368, 0.1708, 0.5949], ["Ga", 0.5017, 0.5015, 0.596], ["Ga", 0.6653, 0.8331, 0.5973], ["Ga", 0.5005, 0.0016, 0.5984], ["Ga", 0.6692, 0.3357, 0.5978], ["Ga", 0.8337, 0.6687, 0.5978], ["Ga", 0.833, 0.1692, 0.5971], ["N", 0.1668, 0.6675, 0.5827], ["N", 0.3356, 0.002, 0.5829], ["N", 0.1663, 0.1678, 0.5829], ["N", 0.3342, 0.501, 0.5832], ["N", 0.5003, 0.8358, 0.5836], ["N", 0.5037, 0.3365, 0.5828], ["N", 0.6675, 0.6683, 0.5831], ["N", 0.8296, 0.0013, 0.5828], ["N", 0.666, 0.1679, 0.5838], ["N", 0.8347, 0.5025, 0.5834], ["N", 0.9989, 0.8348, 0.5828], ["N", 0.0007, 0.3362, 0.5835], ["Ga", 0.1666, 0.6663, 0.5413], ["Ga", 0.3344, 0.0003, 0.5414], ["Ga", 0.1666, 0.1671, 0.5414], ["Ga", 0.3334, 0.5001, 0.5416], ["Ga", 0.5003, 0.8341, 0.542], ["Ga", 0.5012, 0.3342, 0.5413], ["Ga", 0.6672, 0.6672, 0.5417], ["Ga", 0.8323, 0.0001, 0.5414], ["Ga", 0.6663, 0.1667, 0.5421], ["Ga", 0.8334, 0.5004, 0.5418], ["Ga", 0.9993, 0.833, 0.5414], ["Ga", 0.0001, 0.3337, 0.5418], ["N", 0.0, 0.5, 0.5277], ["N", 0.1667, 0.8333, 0.5277], ["N", 0.0, 0.0, 0.5277], ["N", 0.1667, 0.3333, 0.5277], ["N", 0.3333, 0.6667, 0.5277], ["N", 0.3333, 0.1667, 0.5277], ["N", 0.5, 0.5, 0.5277], ["N", 0.6667, 0.8333, 0.5277], ["N", 0.5, 0.0, 0.5277], ["N", 0.6667, 0.3333, 0.5277], ["N", 0.8333, 0.6667, 0.5277], ["N", 0.8333, 0.1667, 0.5277], ["Ga", 0.0, 0.5, 0.4861], ["Ga", 0.1667, 0.8333, 0.4861], ["Ga", 0.0, 0.0, 0.4861], ["Ga", 0.1667, 0.3333, 0.4861], ["Ga", 0.3333, 0.6667, 0.4861], ["Ga", 0.3333, 0.1667, 0.4861], ["Ga", 0.5, 0.5, 0.4861], ["Ga", 0.6667, 0.8333, 0.4861], ["Ga", 0.5, 0.0, 0.4861], ["Ga", 0.6667, 0.3333, 0.4861], ["Ga", 0.8333, 0.6667, 0.4861], ["Ga", 0.8333, 0.1667, 0.4861], ["N", 0.1667, 0.6667, 0.4725], ["N", 0.3333, 1.0, 0.4725], ["N", 0.1667, 0.1667, 0.4725], ["N", 0.3333, 0.5, 0.4725], ["N", 0.5, 0.8333, 0.4725], ["N", 0.5, 0.3333, 0.4725], ["N", 0.6667, 0.6667, 0.4725], ["N", 0.8333, 1.0, 0.4725], ["N", 0.6667, 0.1667, 0.4725], ["N", 0.8333, 0.5, 0.4725], ["N", 0.0, 0.8333, 0.4725], ["N", 1.0, 0.3333, 0.4725], ["Ga", 0.1667, 0.6667, 0.4309], ["Ga", 0.3333, 1.0, 0.4309], ["Ga", 0.1667, 0.1667, 0.4309], ["Ga", 0.3333, 0.5, 0.4309], ["Ga", 0.5, 0.8333, 0.4309], ["Ga", 0.5, 0.3333, 0.4309], ["Ga", 0.6667, 0.6667, 0.4309], ["Ga", 0.8333, 1.0, 0.4309], ["Ga", 0.6667, 0.1667, 0.4309], ["Ga", 0.8333, 0.5, 0.4309], ["Ga", 0.0, 0.8333, 0.4309], ["Ga", 1.0, 0.3333, 0.4309], ["N", 0.0, 0.5, 0.4173], ["N", 0.1667, 0.8333, 0.4173], ["N", 0.0, 0.0, 0.4173], ["N", 0.1667, 0.3333, 0.4173], ["N", 0.3333, 0.6667, 0.4173], ["N", 0.3333, 0.1667, 0.4173], ["N", 0.5, 0.5, 0.4173], ["N", 0.6667, 0.8333, 0.4173], ["N", 0.5, 0.0, 0.4173], ["N", 0.6667, 0.3333, 0.4173], ["N", 0.8333, 0.6667, 0.4173], ["N", 0.8333, 0.1667, 0.4173], ["Ga", 0.0, 0.5, 0.3757], ["Ga", 0.1667, 0.8333, 0.3757], ["Ga", 0.0, 0.0, 0.3757], ["Ga", 0.1667, 0.3333, 0.3757], ["Ga", 0.3333, 0.6667, 0.3757], ["Ga", 0.3333, 0.1667, 0.3757], ["Ga", 0.5, 0.5, 0.3757], ["Ga", 0.6667, 0.8333, 0.3757], ["Ga", 0.5, 0.0, 0.3757], ["Ga", 0.6667, 0.3333, 0.3757], ["Ga", 0.8333, 0.6667, 0.3757], ["Ga", 0.8333, 0.1667, 0.3757], ["N", 0.1667, 0.6667, 0.362], ["N", 0.3333, 1.0, 0.362], ["N", 0.1667, 0.1667, 0.362], ["N", 0.3333, 0.5, 0.362], ["N", 0.5, 0.8333, 0.362], ["N", 0.5, 0.3333, 0.362], ["N", 0.6667, 0.6667, 0.362], ["N", 0.8333, 1.0, 0.362], ["N", 0.6667, 0.1667, 0.362], ["N", 0.8333, 0.5, 0.362], ["N", 0.0, 0.8333, 0.362], ["N", 1.0, 0.3333, 0.362], ["H", 0.3333, 1.0, 0.3404], ["H", 0.1667, 0.1667, 0.3404], ["H", 0.3333, 0.5, 0.3404], ["H", 0.5, 0.8333, 0.3404], ["H", 0.6667, 0.6667, 0.3404], ["H", 0.6667, 0.1667, 0.3404], ["H", 0.8333, 0.5, 0.3404], ["H", 0.0, 0.8333, 0.3404], ["H", 1.0, 0.3333, 0.3404], ["Ga", 0.0002, 0.4974, 0.0007], ["Ga", 0.1665, 0.834, 0.0008], ["Ga", 0.0, 0.9979, 0.0005], ["Ga", 0.1684, 0.3313, 0.9995], ["Ga", 0.3338, 0.6673, 0.9974], ["Ga", 0.3371, 0.1653, 0.0025], ["Ga", 0.5013, 0.4985, 0.0001], ["Ga", 0.6665, 0.8349, 0.0007], ["Ga", 0.4986, 0.9975, 0.9963], ["Ga", 0.6682, 0.3345, 0.9991], ["Ga", 0.8336, 0.668, 1.0], ["Ga", 0.8352, 0.1652, 0.001], ["N", 0.1676, 0.6658, 0.0132], ["N", 0.3363, 0.9974, 0.0139], ["N", 0.1672, 0.1648, 0.0136], ["N", 0.3349, 0.5006, 0.0123], ["N", 0.4991, 0.8336, 0.0126], ["N", 0.5035, 0.3349, 0.0146], ["N", 0.6653, 0.6676, 0.0134], ["N", 0.8336, 0.9993, 0.0148], ["N", 0.6661, 0.1654, 0.0116], ["N", 0.8352, 0.501, 0.0136], ["N", 0.9987, 0.832, 0.0139], ["N", 0.0018, 0.3312, 0.0137], ["Ga", 0.1673, 0.6666, 0.0548], ["Ga", 0.3344, 0.9993, 0.0551], ["Ga", 0.1664, 0.1665, 0.0552], ["Ga", 0.3338, 0.5007, 0.0544], ["Ga", 0.4993, 0.8336, 0.0543], ["Ga", 0.5011, 0.3341, 0.0555], ["Ga", 0.6664, 0.6669, 0.0551], ["Ga", 0.8334, 0.9998, 0.0557], ["Ga", 0.6656, 0.166, 0.0542], ["Ga", 0.8336, 0.5002, 0.055], ["Ga", 0.9996, 0.833, 0.0553], ["Ga", 0.0005, 0.3331, 0.0552], ["N", 0.0, 0.5, 0.0688], ["N", 0.1667, 0.8333, 0.0688], ["N", 0.0, 0.0, 0.0688], ["N", 0.1667, 0.3333, 0.0688], ["N", 0.3333, 0.6667, 0.0688], ["N", 0.3333, 0.1667, 0.0688], ["N", 0.5, 0.5, 0.0688], ["N", 0.6667, 0.8333, 0.0688], ["N", 0.5, 0.0, 0.0688], ["N", 0.6667, 0.3333, 0.0688], ["N", 0.8333, 0.6667, 0.0688], ["N", 0.8333, 0.1667, 0.0688], ["Ga", 0.0, 0.5, 0.1104], ["Ga", 0.1667, 0.8333, 0.1104], ["Ga", 0.0, 0.0, 0.1104], ["Ga", 0.1667, 0.3333, 0.1104], ["Ga", 0.3333, 0.6667, 0.1104], ["Ga", 0.3333, 0.1667, 0.1104], ["Ga", 0.5, 0.5, 0.1104], ["Ga", 0.6667, 0.8333, 0.1104], ["Ga", 0.5, 0.0, 0.1104], ["Ga", 0.6667, 0.3333, 0.1104], ["Ga", 0.8333, 0.6667, 0.1104], ["Ga", 0.8333, 0.1667, 0.1104], ["N", 0.1667, 0.6667, 0.124], ["N", 0.3333, 1.0, 0.124], ["N", 0.1667, 0.1667, 0.124], ["N", 0.3333, 0.5, 0.124], ["N", 0.5, 0.8333, 0.124], ["N", 0.5, 0.3333, 0.124], ["N", 0.6667, 0.6667, 0.124], ["N", 0.8333, 1.0, 0.124], ["N", 0.6667, 0.1667, 0.124], ["N", 0.8333, 0.5, 0.124], ["N", 0.0, 0.8333, 0.124], ["N", 1.0, 0.3333, 0.124], ["Ga", 0.1667, 0.6667, 0.1657], ["Ga", 0.3333, 1.0, 0.1657], ["Ga", 0.1667, 0.1667, 0.1657], ["Ga", 0.3333, 0.5, 0.1657], ["Ga", 0.5, 0.8333, 0.1657], ["Ga", 0.5, 0.3333, 0.1657], ["Ga", 0.6667, 0.6667, 0.1657], ["Ga", 0.8333, 1.0, 0.1657], ["Ga", 0.6667, 0.1667, 0.1657], ["Ga", 0.8333, 0.5, 0.1657], ["Ga", 0.0, 0.8333, 0.1657], ["Ga", 1.0, 0.3333, 0.1657], ["N", 0.0, 0.5, 0.1793], ["N", 0.1667, 0.8333, 0.1793], ["N", 0.0, 0.0, 0.1793], ["N", 0.1667, 0.3333, 0.1793], ["N", 0.3333, 0.6667, 0.1793], ["N", 0.3333, 0.1667, 0.1793], ["N", 0.5, 0.5, 0.1793], ["N", 0.6667, 0.8333, 0.1793], ["N", 0.5, 0.0, 0.1793], ["N", 0.6667, 0.3333, 0.1793], ["N", 0.8333, 0.6667, 0.1793], ["N", 0.8333, 0.1667, 0.1793], ["Ga", 0.0, 0.5, 0.2209], ["Ga", 0.1667, 0.8333, 0.2209], ["Ga", 0.0, 0.0, 0.2209], ["Ga", 0.1667, 0.3333, 0.2209], ["Ga", 0.3333, 0.6667, 0.2209], ["Ga", 0.3333, 0.1667, 0.2209], ["Ga", 0.5, 0.5, 0.2209], ["Ga", 0.6667, 0.8333, 0.2209], ["Ga", 0.5, 0.0, 0.2209], ["Ga", 0.6667, 0.3333, 0.2209], ["Ga", 0.8333, 0.6667, 0.2209], ["Ga", 0.8333, 0.1667, 0.2209], ["N", 0.1667, 0.6667, 0.2345], ["N", 0.3333, 1.0, 0.2345], ["N", 0.1667, 0.1667, 0.2345], ["N", 0.3333, 0.5, 0.2345], ["N", 0.5, 0.8333, 0.2345], ["N", 0.5, 0.3333, 0.2345], ["N", 0.6667, 0.6667, 0.2345], ["N", 0.8333, 1.0, 0.2345], ["N", 0.6667, 0.1667, 0.2345], ["N", 0.8333, 0.5, 0.2345], ["N", 0.0, 0.8333, 0.2345], ["N", 1.0, 0.3333, 0.2345], ["H", 0.3333, 1.0, 0.2562], ["H", 0.1667, 0.1667, 0.2562], ["H", 0.3333, 0.5, 0.2562], ["H", 0.5, 0.8333, 0.2562], ["H", 0.6667, 0.6667, 0.2562], ["H", 0.6667, 0.1667, 0.2562], ["H", 0.8333, 0.5, 0.2562], ["H", 0.0, 0.8333, 0.2562], ["H", 1.0, 0.3333, 0.2562], ["In", 0.5015, 0.3164, 0.6613], ["O", 0.9518, 0.2222, 0.7478], ["O", 0.1267, 0.85, 0.7959], ["O", 0.7501, 0.9955, 0.7346], ["In", 0.0044, 0.3425, 0.6592], ["O", 0.7209, 0.8806, 0.8389], ["O", 0.7085, 0.3249, 0.8627], ["O", 0.5687, 0.714, 0.9112], ["O", 0.7956, 0.6499, 0.9613], ["O", 0.3554, 0.4165, 0.9031], ["Si", 0.6715, 0.5009, 0.9496], ["In", 0.3378, 0.5026, 0.6585], ["O", 0.5607, 0.0963, 0.8276], ["O", 0.2656, 0.4094, 0.8552], ["In", 0.4891, 0.8316, 0.93], ["O", 0.9006, 0.5874, 0.8004], ["In", 0.299, 0.6015, 0.7189], ["O", 0.168, 0.3422, 0.6365], ["In", 0.6678, 0.6656, 0.6616], ["O", 0.4872, 0.9892, 0.9564], ["O", 0.3529, 0.3408, 0.6882], ["O", 0.5689, 0.962, 0.8861], ["O", 0.2644, 0.1164, 0.9106], ["In", 0.8048, 0.182, 0.712], ["O", 0.9895, 0.0022, 0.6347], ["In", 0.3285, 0.2984, 0.9387], ["O", 0.6738, 0.3442, 0.6369], ["O", 0.3607, 0.8748, 0.6862], ["O", 0.0849, 0.1113, 0.8478], ["O", 0.9656, 0.9819, 0.9618], ["In", 0.3421, 0.0317, 0.7179], ["O", 0.0852, 0.7052, 0.8431], ["In", 0.5197, 0.8955, 0.842], ["O", 0.1767, 0.5228, 0.6831], ["Si", 0.8869, 0.0552, 0.7559], ["In", 0.9155, 0.0689, 0.8232], ["O", 0.3234, 0.4604, 0.7937], ["O", 0.0132, 0.677, 0.6889], ["O", 0.1668, 0.4947, 0.8989], ["In", 0.7687, 0.1093, 0.8906], ["O", 0.2495, 0.4014, 0.7342], ["O", 0.799, 0.8345, 0.6914], ["O", 0.8175, 0.9892, 0.7858], ["In", 0.3153, 0.9968, 0.9369], ["O", 0.6501, 0.6588, 0.804], ["O", 0.0022, 0.5119, 0.6373], ["In", 0.1721, 0.0411, 0.773], ["O", 0.0104, 0.4848, 0.9617], ["O", 0.8496, 0.2918, 0.9113], ["O", 0.6491, 0.0175, 0.6845], ["In", 0.164, 0.0091, 0.6502], ["O", 0.8988, 0.7892, 0.8271], ["In", 0.1896, 0.7028, 0.6608], ["O", 0.1536, 0.5975, 0.7497], ["O", 0.6896, 0.5174, 0.9148], ["In", 0.4751, 0.6625, 0.7834], ["O", 0.8359, 0.9934, 0.9156], ["In", 0.2935, 0.8178, 0.7693], ["Si", 0.2064, 0.3801, 0.8878], ["In", 0.7649, 0.7448, 0.906], ["O", 0.6642, 0.6402, 0.8608], ["O", 0.0139, 0.4159, 0.8017], ["O", 0.6808, 0.3675, 0.9604], ["O", 0.4818, 0.6471, 0.6904], ["In", 0.6217, 0.7972, 0.719], ["O", 0.5797, 0.6206, 0.7469], ["In", 0.1426, 0.6675, 0.9405], ["O", 0.6575, 0.4926, 0.6855], ["O", 0.148, 0.0152, 0.693], ["O", 0.3328, 0.1626, 0.8038], ["O", 0.5168, 0.4786, 0.9598], ["In", 0.4527, 0.4052, 0.7308], ["O", 0.9561, 0.836, 0.8912], ["In", 0.1311, 0.383, 0.7718], ["O", 0.3245, 0.6624, 0.6356], ["Si", 0.8887, 0.435, 0.7909], ["O", 0.0925, 0.1802, 0.7913], ["O", 0.3305, 0.6782, 0.9584], ["O", 0.6729, 0.8284, 0.6366], ["Si", 0.5039, 0.0053, 0.6711], ["O", 0.3753, 0.7052, 0.8599], ["O", 0.8755, 0.3771, 0.6943], ["In", 0.4662, 0.5954, 0.8758], ["O", 0.742, 0.3161, 0.8069], ["In", 0.5191, 0.1939, 0.787], ["O", 0.3557, 0.1652, 0.9642], ["O", 0.2966, 0.8191, 0.9116], ["In", 0.8339, 0.5084, 0.6622], ["O", 0.1731, 0.8812, 0.7408], ["O", 0.9982, 0.0086, 0.7432], ["O", 0.3393, 0.1758, 0.6343], ["In", 0.9688, 0.5502, 0.7263], ["O", 0.8276, 0.6636, 0.6369], ["O", 0.0117, 0.6155, 0.9039], ["In", 0.9813, 0.8375, 0.7133], ["O", 0.1569, 0.8378, 0.962], ["O", 0.8191, 0.1724, 0.8457], ["In", 0.0174, 0.3314, 0.9368], ["In", 0.8206, 0.4502, 0.8962], ["O", 0.5706, 0.3763, 0.7635], ["O", 0.1756, 0.3248, 0.96], ["In", 0.0759, 0.0428, 0.8898], ["In", 0.1532, 0.2021, 0.7103], ["O", 0.1657, 0.8384, 0.6342], ["Si", 0.7343, 0.7411, 0.8331], ["O", 0.9717, 0.1732, 0.6882], ["O", 0.6833, 0.8759, 0.9612], ["O", 0.0797, 0.2342, 0.9002], ["Si", 0.8379, 0.9988, 0.9504], ["O", 0.4994, 0.0022, 0.6374], ["O", 0.8591, 0.1507, 0.9613], ["O", 0.4423, 0.0328, 0.7581], ["O", 0.4222, 0.8016, 0.802], ["O", 0.4401, 0.7607, 0.7449], ["In", 0.186, 0.6788, 0.8765], ["In", 0.7269, 0.5808, 0.77], ["Si", 0.7106, 0.2295, 0.8375], ["O", 0.3001, 0.1831, 0.7382], ["O", 0.5012, 0.4982, 0.6361], ["O", 0.878, 0.6704, 0.7401], ["O", 0.4931, 0.1395, 0.6856], ["In", 0.8255, 0.9998, 0.6591], ["In", 0.2548, 0.2806, 0.8218], ["O", 0.8457, 0.1737, 0.6363], ["Si", 0.0116, 0.7384, 0.818], ["O", 0.8463, 0.4117, 0.758]]}, "definitions": "The barrier for holes is the channel's valence edge less the insulator's, and that for electrons is the insulator's conduction edge less the channel's. By our own rule, the glass's valence edge passes over one filled level for every 20 anions, which in oxides usually puts it 0.2 to 0.7 eV under the highest, and with nitrogen can put it further. Its conduction edge passes over up to as many empty levels that are spread over fewer than ten atoms.", "run_times": ["r²SCAN and HSE06 on the channel's crystal (4 atoms): 11 s on 16 vCPUs (Intel Xeon).", "melt, quench and vibrations of the glass with PET-MAD, 6 runs (117 atoms): 1,659 to 2,165 s each on 4 vCPUs (AMD EPYC).", "r²SCAN relaxation of the glass in the DFT code, 6 runs (117 atoms): 215 to 881 s each on 16 vCPUs (AMD EPYC, Intel Xeon).", "levels of the glass in the DFT code, once with HSE06 and twice with dielectric-dependent PBE0, 6 runs (117 atoms): 331 to 595 s each on 16 vCPUs (AMD EPYC, Intel Xeon).", "melt and quench of the insulator on the channel with PET-MAD, 10 runs (294 atoms): 687 to 1,777 s each on 16 vCPUs (AMD EPYC, Intel Xeon).", "r²SCAN relaxation of the stack in the DFT code, 10 runs (384 atoms): 381 to 871 s each on 16 vCPUs (AMD EPYC, Intel Xeon)."]}